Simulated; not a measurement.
{"series": "Oxygen vacancies in amorphous In–Mg oxide (In:Mg = 5:1)", "what_changes": "the site, named by the metals about the O that was taken out", "about": "These values are gathered from the members' own records, and the series may have further members that aren't given here. A pair of members is compared in the methods that have both. The methods disagree on it if two put it in opposite orders, each by more than any stated margin, and it's otherwise too close to tell if one is within that margin. Signs are counted likewise. A percentage is null where the mean size is within the margin. Agreement between methods doesn't show that they're right.", "quantities": [{"quantity": "the level (+2/0) from the conduction edge, in eV", "methods_and_checks": ["Plane-wave PAW DFT, in periodic amorphous cells of 52 to 72 metal atoms that a learned potential quenched and r²SCAN relaxed. r²SCAN found the structures, and the hybrids are single points there. DD-PBE0 has 1/ε∞ of exact exchange, and HISS is a double range-separated hybrid. \"HSE06, relaxed\" is no single point, but has each structure converged again in HSE06. At each charge DFT relaxed starting structures about the site, and for a full shell that stayed there a learned potential proposed more. The lowest form at the site was taken, which needn't be the lowest in the cell. Where hops were searched, it then settled, step by step, into any lower minimum that it reaches with its electrons kept, either over less than 0.2 eV or, if that minimum is no hop away, by a way no higher than its lowest hop. Values are for the settled form unless they say otherwise. A vacancy lies at that O site of the perfect film which is left over when all O are matched to those by the least movement, so it can move while trapped electrons stay on some of the same metals. An ionised one often settles at another site, and its main level then includes that move. Annealing, which wasn't done, would let an ionised one find lower sites and the glass close up further about it, and so raise its levels. Where no other start held two electrons, some moved metals or an O by 1 to 3 Å to make room for them, and how fast such a form arises is unknown. A formation energy has the Fermi level at the conduction edge, counts O from ½O₂ and H from ½H₂ at rest, and has Kumagai and Oba's correction for a charge's images. A level (q/q′) is the Fermi level at which those charges tie. Levels are counted from the same method's conduction edge in the perfect cell, with its atoms at rest, so a negative one is in the gap and a positive one in the band. A site that has no such form, as one that traps nothing, has no value. A random sample of defects was repeated, across some tens of amorphous oxides of In or Sn with various other cations. From each method's conduction edge, 136 levels lay on average 0.53 eV higher in r²SCAN than in the RPA with G₀W₀'s edge, and 0.38 higher in HSE06 (20 and 14% of G₀W₀'s gap). DD-PBE0's and HISS's differed from the RPA's by 2 and 4% of it (root mean squares), though their gaps are 19 and 23% wider. None of those was a one-electron level, or that of a hydroxyl's own search. Shallow forms may ionise in a larger cell. Nothing that this method gives for defects in this film has been checked against measurements. Against six measured amorphous oxides with Sn or Mg, HSE06's gaps were on average 31% too narrow, and HISS's and DD-PBE0's 12 and 15% off (root mean squares). What follows is of the same method in oxides of In, Ga and Zn alone. We found no measured thermodynamic level or formation energy of this defect in an amorphous film, so those and their trends with composition are unchecked. In crystalline ZnO, each method makes the vacancy deep, with no stable +1 charge, as is observed. Its filled level's depth there was 32% (1.0 eV) less than its absorption peak's energy in HSE06, which misses our bar of 0.8 eV, and 9 to 11% less in DD-PBE0 and HISS. With no bar set, 53 neutral vacancies' filled levels in amorphous InGaZnO₄ were compared with the mean optical depths of states in two sorts of transistor, which were put down to vacancies only by comparison with DFT. On average HSE06's were 17 and 31% too shallow, DD-PBE0's 36 and 13% too deep, and HISS's within 15%. HSE06's gap of amorphous InGaZnO₄ is 21% under measured ones, and DD-PBE0's and HISS's are 8 to 9% over."], "members": [{"member": "cell 1, site 107 (In2Mg2)", "r²SCAN": 0.4, "HSE06": 0.24, "DD-PBE0": -0.07, "HISS": -0.08, "HSE06, relaxed": 0.2}, {"member": "cell 1, site 112 (In3Mg)", "note": "Its trapped form is shallow in r²SCAN.", "r²SCAN": 0.5, "HSE06": 0.36, "DD-PBE0": 0.05, "HISS": 0.09, "HSE06, relaxed": 0.32}, {"member": "cell 1, site 78 (In4)", "note": "It traps nothing in r²SCAN, in the lower form of the cell to which it led."}, {"member": "cell 1, site 95 (In3Mg)", "r²SCAN": 0.32, "HSE06": 0.11, "DD-PBE0": -0.21, "HISS": -0.27, "HSE06, relaxed": 0.08}, {"member": "cell 2, site 100 (In2)", "note": "Its defect led to a lower form of the cell.", "r²SCAN": 0.16, "HSE06": -0.05, "DD-PBE0": -0.36, "HISS": -0.48}, {"member": "cell 2, site 110 (In3Mg)", "note": "Its defect led to a lower form of the cell. Its trapped form is shallow in r²SCAN.", "r²SCAN": 0.71, "HSE06": 0.5, "DD-PBE0": 0.2, "HISS": 0.18, "HSE06, relaxed": 0.46}, {"member": "cell 2, site 135 (In2Mg)", "note": "It traps nothing in r²SCAN."}, {"member": "cell 2, site 90 (In4)", "note": "Its trapped form is shallow in r²SCAN.", "r²SCAN": 0.49, "HSE06": 0.33, "DD-PBE0": 0.02, "HISS": 0.03, "HSE06, relaxed": 0.28}, {"member": "cell 3, site 125 (In3Mg)", "note": "Its trapped form is shallow in r²SCAN.", "r²SCAN": 0.6, "HSE06": 0.57, "DD-PBE0": 0.28, "HISS": 0.44, "HSE06, relaxed": 0.49}, {"member": "cell 3, site 134 (In3Mg)", "note": "Its trapped form is shallow in r²SCAN.", "r²SCAN": 0.84, "HSE06": 0.8, "DD-PBE0": 0.5, "HISS": 0.65, "HSE06, relaxed": 0.73}, {"member": "cell 3, site 144 (In2Mg)", "note": "Its trapped form is shallow in r²SCAN.", "r²SCAN": 0.94, "HSE06": 0.8, "DD-PBE0": 0.49, "HISS": 0.5}, {"member": "cell 3, site 91 (In4)", "note": "Its trapped form is shallow in r²SCAN.", "r²SCAN": 0.87, "HSE06": 0.87, "DD-PBE0": 0.56, "HISS": 0.73, "HSE06, relaxed": 0.8}, {"member": "cell 4, site 100 (In3)", "note": "Its trapped form is shallow in r²SCAN.", "r²SCAN": 0.25, "HSE06": 0.1, "DD-PBE0": -0.2, "HISS": -0.18, "HSE06, relaxed": 0.06}, {"member": "cell 4, site 144 (In4)", "note": "It traps nothing in r²SCAN."}, {"member": "cell 4, site 64 (In4)", "HSE06": 0.63, "DD-PBE0": 0.32, "HISS": 0.34, "HSE06, relaxed": 0.61}, {"member": "cell 4, site 82 (In3Mg)", "note": "Its trapped form is shallow in r²SCAN.", "r²SCAN": 0.86, "HSE06": 0.75, "DD-PBE0": 0.45, "HISS": 0.54, "HSE06, relaxed": 0.71}, {"member": "cell 5, site 129 (In4)", "note": "Its defect led to a lower form of the cell.", "r²SCAN": 1.11, "HSE06": 0.99, "HISS": 0.76, "HSE06, relaxed": 0.96}, {"member": "cell 5, site 135 (In3Mg)", "r²SCAN": 1.0, "HSE06": 0.82, "DD-PBE0": 0.51, "HISS": 0.51, "HSE06, relaxed": 0.8}, {"member": "cell 5, site 67 (In3Mg)", "note": "Its trapped form is shallow in r²SCAN.", "r²SCAN": 0.62, "HSE06": 0.56, "DD-PBE0": 0.26, "HISS": 0.36}, {"member": "cell 5, site 78 (In3Mg)", "r²SCAN": 1.39, "HSE06": 1.36, "DD-PBE0": 1.06, "HISS": 1.25, "HSE06, relaxed": 1.33}, {"member": "cell 6, site 110 (In3Mg)", "note": "It traps nothing in r²SCAN."}, {"member": "cell 6, site 115 (In3Mg)", "r²SCAN": 0.2, "HSE06": 0.06, "DD-PBE0": -0.25, "HISS": -0.22, "HSE06, relaxed": 0.04}, {"member": "cell 6, site 125 (In4)", "note": "Its trapped form is shallow in r²SCAN.", "r²SCAN": 1.26, "HSE06": 1.13, "DD-PBE0": 0.83, "HISS": 0.88, "HSE06, relaxed": 1.08}, {"member": "cell 6, site 86 (In3Mg)", "r²SCAN": 0.3, "HSE06": 0.11, "DD-PBE0": -0.2, "HISS": -0.25, "HSE06, relaxed": 0.1}]}, {"quantity": "the level (+2/0) from the conduction edge once each charge has made the most downhill of its lowest few hops, if any, in eV", "methods_and_checks": ["Plane-wave PAW DFT, in periodic amorphous cells of 52 to 72 metal atoms that a learned potential quenched and r²SCAN relaxed. r²SCAN found the structures, and the hybrids are single points there. DD-PBE0 has 1/ε∞ of exact exchange, and HISS is a double range-separated hybrid. \"HSE06, relaxed\" is no single point, but has each structure converged again in HSE06. At each charge DFT relaxed starting structures about the site, and for a full shell that stayed there a learned potential proposed more. The lowest form at the site was taken, which needn't be the lowest in the cell. Where hops were searched, it then settled, step by step, into any lower minimum that it reaches with its electrons kept, either over less than 0.2 eV or, if that minimum is no hop away, by a way no higher than its lowest hop. Values are for the settled form unless they say otherwise. A vacancy lies at that O site of the perfect film which is left over when all O are matched to those by the least movement, so it can move while trapped electrons stay on some of the same metals. An ionised one often settles at another site, and its main level then includes that move. Annealing, which wasn't done, would let an ionised one find lower sites and the glass close up further about it, and so raise its levels. Where no other start held two electrons, some moved metals or an O by 1 to 3 Å to make room for them, and how fast such a form arises is unknown. A formation energy has the Fermi level at the conduction edge, counts O from ½O₂ and H from ½H₂ at rest, and has Kumagai and Oba's correction for a charge's images. A level (q/q′) is the Fermi level at which those charges tie. Levels are counted from the same method's conduction edge in the perfect cell, with its atoms at rest, so a negative one is in the gap and a positive one in the band. A site that has no such form, as one that traps nothing, has no value. A random sample of defects was repeated, across some tens of amorphous oxides of In or Sn with various other cations. From each method's conduction edge, 136 levels lay on average 0.53 eV higher in r²SCAN than in the RPA with G₀W₀'s edge, and 0.38 higher in HSE06 (20 and 14% of G₀W₀'s gap). DD-PBE0's and HISS's differed from the RPA's by 2 and 4% of it (root mean squares), though their gaps are 19 and 23% wider. None of those was a one-electron level, or that of a hydroxyl's own search. Shallow forms may ionise in a larger cell. Nothing that this method gives for defects in this film has been checked against measurements. Against six measured amorphous oxides with Sn or Mg, HSE06's gaps were on average 31% too narrow, and HISS's and DD-PBE0's 12 and 15% off (root mean squares). What follows is of the same method in oxides of In, Ga and Zn alone. We found no measured thermodynamic level or formation energy of this defect in an amorphous film, so those and their trends with composition are unchecked. In crystalline ZnO, each method makes the vacancy deep, with no stable +1 charge, as is observed. Its filled level's depth there was 32% (1.0 eV) less than its absorption peak's energy in HSE06, which misses our bar of 0.8 eV, and 9 to 11% less in DD-PBE0 and HISS. With no bar set, 53 neutral vacancies' filled levels in amorphous InGaZnO₄ were compared with the mean optical depths of states in two sorts of transistor, which were put down to vacancies only by comparison with DFT. On average HSE06's were 17 and 31% too shallow, DD-PBE0's 36 and 13% too deep, and HISS's within 15%. HSE06's gap of amorphous InGaZnO₄ is 21% under measured ones, and DD-PBE0's and HISS's are 8 to 9% over."], "members": [{"member": "cell 1, site 107 (In2Mg2)", "r²SCAN": 0.69, "HSE06": 0.52, "DD-PBE0": 0.21, "HISS": 0.16, "HSE06, relaxed": 0.49}, {"member": "cell 1, site 112 (In3Mg)", "note": "Its trapped form is shallow in r²SCAN.", "r²SCAN": 1.12, "HSE06": 1.01, "DD-PBE0": 0.7, "HISS": 0.81, "HSE06, relaxed": 0.97}, {"member": "cell 1, site 95 (In3Mg)", "r²SCAN": 0.44, "HSE06": 0.27, "DD-PBE0": -0.05, "HISS": -0.04, "HSE06, relaxed": 0.24}, {"member": "cell 2, site 100 (In2)", "note": "Its defect led to a lower form of the cell.", "r²SCAN": 0.46, "HSE06": 0.23, "DD-PBE0": -0.09, "HISS": -0.21, "HSE06, relaxed": 0.2}, {"member": "cell 2, site 110 (In3Mg)", "note": "Its defect led to a lower form of the cell. Its trapped form is shallow in r²SCAN.", "r²SCAN": 0.78, "HSE06": 0.69, "DD-PBE0": 0.39, "HISS": 0.5, "HSE06, relaxed": 0.67}, {"member": "cell 2, site 90 (In4)", "note": "Its trapped form is shallow in r²SCAN.", "r²SCAN": 1.34, "HSE06": 1.14, "DD-PBE0": 0.84, "HISS": 0.85, "HSE06, relaxed": 1.08}, {"member": "cell 3, site 125 (In3Mg)", "note": "Its trapped form is shallow in r²SCAN.", "r²SCAN": 0.67, "HSE06": 0.51, "DD-PBE0": 0.21, "HISS": 0.23, "HSE06, relaxed": 0.42}, {"member": "cell 3, site 134 (In3Mg)", "note": "Its trapped form is shallow in r²SCAN.", "r²SCAN": 0.84, "HSE06": 0.8, "DD-PBE0": 0.5, "HISS": 0.65, "HSE06, relaxed": 0.73}, {"member": "cell 3, site 144 (In2Mg)", "note": "Its trapped form is shallow in r²SCAN.", "r²SCAN": 0.94, "HSE06": 0.8, "DD-PBE0": 0.49, "HISS": 0.5}, {"member": "cell 3, site 91 (In4)", "note": "Its trapped form is shallow in r²SCAN.", "r²SCAN": 0.87, "HSE06": 0.87, "DD-PBE0": 0.56, "HISS": 0.73, "HSE06, relaxed": 0.8}, {"member": "cell 4, site 100 (In3)", "note": "Its trapped form is shallow in r²SCAN.", "r²SCAN": 0.74, "HSE06": 0.6, "DD-PBE0": 0.3, "HISS": 0.34, "HSE06, relaxed": 0.57}, {"member": "cell 4, site 64 (In4)", "r²SCAN": 0.75, "HSE06": 0.54, "DD-PBE0": 0.22, "HISS": 0.15, "HSE06, relaxed": 0.52}, {"member": "cell 4, site 82 (In3Mg)", "note": "Its trapped form is shallow in r²SCAN.", "r²SCAN": 0.45, "HSE06": 0.27, "DD-PBE0": -0.04, "HISS": -0.05, "HSE06, relaxed": 0.23}, {"member": "cell 5, site 129 (In4)", "note": "Its defect led to a lower form of the cell.", "r²SCAN": 1.11, "HSE06": 0.99, "HISS": 0.76, "HSE06, relaxed": 0.96}, {"member": "cell 5, site 135 (In3Mg)", "r²SCAN": 1.0, "HSE06": 0.82, "DD-PBE0": 0.51, "HISS": 0.51, "HSE06, relaxed": 0.8}, {"member": "cell 5, site 67 (In3Mg)", "note": "Its trapped form is shallow in r²SCAN.", "HSE06": 0.62, "DD-PBE0": 0.31, "HISS": 0.41, "HSE06, relaxed": 0.58}, {"member": "cell 5, site 78 (In3Mg)", "r²SCAN": 1.39, "HSE06": 1.36, "DD-PBE0": 1.06, "HISS": 1.25, "HSE06, relaxed": 1.33}, {"member": "cell 6, site 115 (In3Mg)", "r²SCAN": 0.99, "HSE06": 0.91, "DD-PBE0": 0.61, "HISS": 0.74, "HSE06, relaxed": 0.88}, {"member": "cell 6, site 125 (In4)", "note": "Its trapped form is shallow in r²SCAN.", "r²SCAN": 1.26, "HSE06": 1.13, "DD-PBE0": 0.83, "HISS": 0.88, "HSE06, relaxed": 1.08}, {"member": "cell 6, site 86 (In3Mg)", "r²SCAN": 1.06, "HSE06": 0.93, "DD-PBE0": 0.62, "HISS": 0.69, "HSE06, relaxed": 0.88}]}, {"quantity": "the level (+2/0) from the conduction edge with both charges at the chosen site, before any settling elsewhere, in eV", "methods_and_checks": ["Plane-wave PAW DFT, in periodic amorphous cells of 52 to 72 metal atoms that a learned potential quenched and r²SCAN relaxed. r²SCAN found the structures, and the hybrids are single points there. DD-PBE0 has 1/ε∞ of exact exchange, and HISS is a double range-separated hybrid. \"HSE06, relaxed\" is no single point, but has each structure converged again in HSE06. At each charge DFT relaxed starting structures about the site, and for a full shell that stayed there a learned potential proposed more. The lowest form at the site was taken, which needn't be the lowest in the cell. Where hops were searched, it then settled, step by step, into any lower minimum that it reaches with its electrons kept, either over less than 0.2 eV or, if that minimum is no hop away, by a way no higher than its lowest hop. Values are for the settled form unless they say otherwise. A vacancy lies at that O site of the perfect film which is left over when all O are matched to those by the least movement, so it can move while trapped electrons stay on some of the same metals. An ionised one often settles at another site, and its main level then includes that move. Annealing, which wasn't done, would let an ionised one find lower sites and the glass close up further about it, and so raise its levels. Where no other start held two electrons, some moved metals or an O by 1 to 3 Å to make room for them, and how fast such a form arises is unknown. A formation energy has the Fermi level at the conduction edge, counts O from ½O₂ and H from ½H₂ at rest, and has Kumagai and Oba's correction for a charge's images. A level (q/q′) is the Fermi level at which those charges tie. Levels are counted from the same method's conduction edge in the perfect cell, with its atoms at rest, so a negative one is in the gap and a positive one in the band. A site that has no such form, as one that traps nothing, has no value. A random sample of defects was repeated, across some tens of amorphous oxides of In or Sn with various other cations. From each method's conduction edge, 136 levels lay on average 0.53 eV higher in r²SCAN than in the RPA with G₀W₀'s edge, and 0.38 higher in HSE06 (20 and 14% of G₀W₀'s gap). DD-PBE0's and HISS's differed from the RPA's by 2 and 4% of it (root mean squares), though their gaps are 19 and 23% wider. None of those was a one-electron level, or that of a hydroxyl's own search. Shallow forms may ionise in a larger cell. Nothing that this method gives for defects in this film has been checked against measurements. Against six measured amorphous oxides with Sn or Mg, HSE06's gaps were on average 31% too narrow, and HISS's and DD-PBE0's 12 and 15% off (root mean squares). What follows is of the same method in oxides of In, Ga and Zn alone. We found no measured thermodynamic level or formation energy of this defect in an amorphous film, so those and their trends with composition are unchecked. In crystalline ZnO, each method makes the vacancy deep, with no stable +1 charge, as is observed. Its filled level's depth there was 32% (1.0 eV) less than its absorption peak's energy in HSE06, which misses our bar of 0.8 eV, and 9 to 11% less in DD-PBE0 and HISS. With no bar set, 53 neutral vacancies' filled levels in amorphous InGaZnO₄ were compared with the mean optical depths of states in two sorts of transistor, which were put down to vacancies only by comparison with DFT. On average HSE06's were 17 and 31% too shallow, DD-PBE0's 36 and 13% too deep, and HISS's within 15%. HSE06's gap of amorphous InGaZnO₄ is 21% under measured ones, and DD-PBE0's and HISS's are 8 to 9% over."], "members": [{"member": "cell 1, site 107 (In2Mg2)", "r²SCAN": 0.4, "HSE06": 0.24, "DD-PBE0": -0.07, "HISS": -0.08, "HSE06, relaxed": 0.2}, {"member": "cell 1, site 112 (In3Mg)", "note": "Its trapped form is shallow in r²SCAN.", "r²SCAN": 0.5, "HSE06": 0.36, "DD-PBE0": 0.05, "HISS": 0.09, "HSE06, relaxed": 0.32}, {"member": "cell 1, site 95 (In3Mg)", "r²SCAN": -0.19, "HSE06": -0.35, "DD-PBE0": -0.67, "HSE06, relaxed": -0.37}, {"member": "cell 2, site 100 (In2)", "note": "Its defect led to a lower form of the cell.", "r²SCAN": 0.16, "HSE06": -0.05, "DD-PBE0": -0.36, "HISS": -0.48}, {"member": "cell 2, site 110 (In3Mg)", "note": "Its defect led to a lower form of the cell. Its trapped form is shallow in r²SCAN.", "r²SCAN": 0.71, "HSE06": 0.5, "DD-PBE0": 0.2, "HISS": 0.18, "HSE06, relaxed": 0.46}, {"member": "cell 2, site 90 (In4)", "note": "Its trapped form is shallow in r²SCAN.", "r²SCAN": 0.49, "HSE06": 0.33, "DD-PBE0": 0.02, "HISS": 0.03, "HSE06, relaxed": 0.28}, {"member": "cell 3, site 125 (In3Mg)", "note": "Its trapped form is shallow in r²SCAN.", "r²SCAN": 0.6, "HSE06": 0.57, "DD-PBE0": 0.28, "HISS": 0.44, "HSE06, relaxed": 0.49}, {"member": "cell 3, site 134 (In3Mg)", "note": "Its trapped form is shallow in r²SCAN.", "r²SCAN": 0.84, "HSE06": 0.8, "DD-PBE0": 0.5, "HISS": 0.65, "HSE06, relaxed": 0.73}, {"member": "cell 3, site 144 (In2Mg)", "note": "Its trapped form is shallow in r²SCAN.", "r²SCAN": 0.94, "HSE06": 0.8, "DD-PBE0": 0.49, "HISS": 0.5}, {"member": "cell 3, site 91 (In4)", "note": "Its trapped form is shallow in r²SCAN.", "r²SCAN": 0.57, "HSE06": 0.55, "DD-PBE0": 0.25, "HISS": 0.39, "HSE06, relaxed": 0.48}, {"member": "cell 4, site 100 (In3)", "note": "Its trapped form is shallow in r²SCAN.", "r²SCAN": 0.25, "HSE06": 0.1, "DD-PBE0": -0.2, "HISS": -0.18, "HSE06, relaxed": 0.06}, {"member": "cell 4, site 64 (In4)", "HSE06": 0.63, "DD-PBE0": 0.32, "HISS": 0.34, "HSE06, relaxed": 0.61}, {"member": "cell 4, site 82 (In3Mg)", "note": "Its trapped form is shallow in r²SCAN.", "r²SCAN": 0.23, "HSE06": 0.11, "DD-PBE0": -0.19, "HISS": -0.13, "HSE06, relaxed": 0.09}, {"member": "cell 5, site 129 (In4)", "note": "Its defect led to a lower form of the cell.", "r²SCAN": 0.7, "HSE06": 0.56, "DD-PBE0": 0.24, "HISS": 0.28}, {"member": "cell 5, site 135 (In3Mg)", "r²SCAN": 0.5, "HSE06": 0.33, "DD-PBE0": 0.01, "HISS": 0.0, "HSE06, relaxed": 0.3}, {"member": "cell 5, site 67 (In3Mg)", "note": "Its trapped form is shallow in r²SCAN.", "r²SCAN": 0.62, "HSE06": 0.56, "DD-PBE0": 0.26, "HISS": 0.36}, {"member": "cell 5, site 78 (In3Mg)", "r²SCAN": 0.02, "HSE06": -0.09, "DD-PBE0": -0.4, "HISS": -0.35, "HSE06, relaxed": -0.11}, {"member": "cell 6, site 115 (In3Mg)", "r²SCAN": 0.2, "HSE06": 0.06, "DD-PBE0": -0.25, "HISS": -0.22, "HSE06, relaxed": 0.04}, {"member": "cell 6, site 86 (In3Mg)", "r²SCAN": 0.3, "HSE06": 0.11, "DD-PBE0": -0.2, "HISS": -0.25, "HSE06, relaxed": 0.1}]}, {"quantity": "the formation energy at charge +2, in eV", "methods_and_checks": ["Plane-wave PAW DFT, in periodic amorphous cells of 52 to 72 metal atoms that a learned potential quenched and r²SCAN relaxed. r²SCAN found the structures, and the hybrids are single points there. DD-PBE0 has 1/ε∞ of exact exchange, and HISS is a double range-separated hybrid. \"HSE06, relaxed\" is no single point, but has each structure converged again in HSE06. At each charge DFT relaxed starting structures about the site, and for a full shell that stayed there a learned potential proposed more. The lowest form at the site was taken, which needn't be the lowest in the cell. Where hops were searched, it then settled, step by step, into any lower minimum that it reaches with its electrons kept, either over less than 0.2 eV or, if that minimum is no hop away, by a way no higher than its lowest hop. Values are for the settled form unless they say otherwise. A vacancy lies at that O site of the perfect film which is left over when all O are matched to those by the least movement, so it can move while trapped electrons stay on some of the same metals. An ionised one often settles at another site, and its main level then includes that move. Annealing, which wasn't done, would let an ionised one find lower sites and the glass close up further about it, and so raise its levels. Where no other start held two electrons, some moved metals or an O by 1 to 3 Å to make room for them, and how fast such a form arises is unknown. A formation energy has the Fermi level at the conduction edge, counts O from ½O₂ and H from ½H₂ at rest, and has Kumagai and Oba's correction for a charge's images. A level (q/q′) is the Fermi level at which those charges tie. Levels are counted from the same method's conduction edge in the perfect cell, with its atoms at rest, so a negative one is in the gap and a positive one in the band. A site that has no such form, as one that traps nothing, has no value. A random sample of defects was repeated, across some tens of amorphous oxides of In or Sn with various other cations. From each method's conduction edge, 136 levels lay on average 0.53 eV higher in r²SCAN than in the RPA with G₀W₀'s edge, and 0.38 higher in HSE06 (20 and 14% of G₀W₀'s gap). DD-PBE0's and HISS's differed from the RPA's by 2 and 4% of it (root mean squares), though their gaps are 19 and 23% wider. None of those was a one-electron level, or that of a hydroxyl's own search. Shallow forms may ionise in a larger cell. Nothing that this method gives for defects in this film has been checked against measurements. Against six measured amorphous oxides with Sn or Mg, HSE06's gaps were on average 31% too narrow, and HISS's and DD-PBE0's 12 and 15% off (root mean squares). What follows is of the same method in oxides of In, Ga and Zn alone. We found no measured thermodynamic level or formation energy of this defect in an amorphous film, so those and their trends with composition are unchecked. In crystalline ZnO, each method makes the vacancy deep, with no stable +1 charge, as is observed. Its filled level's depth there was 32% (1.0 eV) less than its absorption peak's energy in HSE06, which misses our bar of 0.8 eV, and 9 to 11% less in DD-PBE0 and HISS. With no bar set, 53 neutral vacancies' filled levels in amorphous InGaZnO₄ were compared with the mean optical depths of states in two sorts of transistor, which were put down to vacancies only by comparison with DFT. On average HSE06's were 17 and 31% too shallow, DD-PBE0's 36 and 13% too deep, and HISS's within 15%. HSE06's gap of amorphous InGaZnO₄ is 21% under measured ones, and DD-PBE0's and HISS's are 8 to 9% over."], "members": [{"member": "cell 1, site 107 (In2Mg2)", "r²SCAN": 2.99, "HSE06": 3.08, "DD-PBE0": 3.73, "HISS": 4.13, "HSE06, relaxed": 3.16}, {"member": "cell 1, site 112 (In3Mg)", "r²SCAN": 2.86, "HSE06": 2.9, "DD-PBE0": 3.56, "HISS": 3.94, "HSE06, relaxed": 2.96}, {"member": "cell 1, site 78 (In4)", "note": "Its defect led to a lower form of the cell.", "r²SCAN": 2.1, "HSE06": 2.0, "DD-PBE0": 2.66, "HISS": 2.87, "HSE06, relaxed": 2.03}, {"member": "cell 1, site 95 (In3Mg)", "note": "Its own metals are In4.", "r²SCAN": 2.67, "HSE06": 2.78, "DD-PBE0": 3.44, "HISS": 3.91, "HSE06, relaxed": 2.84}, {"member": "cell 2, site 100 (In2)", "note": "Its defect led to a lower form of the cell.", "r²SCAN": 2.05, "HSE06": 2.3, "DD-PBE0": 2.95, "HISS": 3.45}, {"member": "cell 2, site 110 (In3Mg)", "note": "Its defect led to a lower form of the cell.", "r²SCAN": 1.69, "HSE06": 1.88, "DD-PBE0": 2.53, "HISS": 3.1, "HSE06, relaxed": 1.96}, {"member": "cell 2, site 135 (In2Mg)", "note": "Its own metals are In4.", "r²SCAN": 1.53, "HSE06": 1.44, "DD-PBE0": 2.1, "HISS": 2.3, "HSE06, relaxed": 1.51}, {"member": "cell 2, site 90 (In4)", "r²SCAN": 2.8, "HSE06": 2.79, "DD-PBE0": 3.45, "HISS": 3.84, "HSE06, relaxed": 2.83}, {"member": "cell 3, site 125 (In3Mg)", "r²SCAN": 2.36, "HSE06": 2.25, "DD-PBE0": 2.9, "HISS": 3.15, "HSE06, relaxed": 2.32}, {"member": "cell 3, site 134 (In3Mg)", "r²SCAN": 1.99, "HSE06": 1.77, "DD-PBE0": 2.42, "HISS": 2.55, "HSE06, relaxed": 1.88}, {"member": "cell 3, site 144 (In2Mg)", "r²SCAN": 1.41, "HSE06": 1.41, "DD-PBE0": 2.06, "HISS": 2.45}, {"member": "cell 3, site 91 (In4)", "r²SCAN": 1.21, "HSE06": 1.08, "DD-PBE0": 1.73, "HISS": 1.98, "HSE06, relaxed": 1.17}, {"member": "cell 4, site 100 (In3)", "r²SCAN": 2.88, "HSE06": 2.94, "DD-PBE0": 3.6, "HISS": 4.04, "HSE06, relaxed": 3.02}, {"member": "cell 4, site 144 (In4)", "r²SCAN": 2.58, "HSE06": 2.47, "DD-PBE0": 3.12, "HISS": 3.37, "HSE06, relaxed": 2.53}, {"member": "cell 4, site 64 (In4)", "r²SCAN": 1.98, "HSE06": 1.88, "DD-PBE0": 2.53, "HISS": 2.83, "HSE06, relaxed": 1.92}, {"member": "cell 4, site 82 (In3Mg)", "r²SCAN": 2.42, "HSE06": 2.46, "DD-PBE0": 3.11, "HISS": 3.46, "HSE06, relaxed": 2.52}, {"member": "cell 5, site 129 (In4)", "note": "Its own metals are In3Mg. Its defect led to a lower form of the cell.", "r²SCAN": 1.21, "HSE06": 1.19, "DD-PBE0": 1.84, "HISS": 2.15, "HSE06, relaxed": 1.26}, {"member": "cell 5, site 135 (In3Mg)", "note": "Its own metals are In2Mg2.", "r²SCAN": 1.47, "HSE06": 1.55, "DD-PBE0": 2.2, "HISS": 2.6, "HSE06, relaxed": 1.58}, {"member": "cell 5, site 67 (In3Mg)", "r²SCAN": 2.9, "HSE06": 2.78, "DD-PBE0": 3.43, "HISS": 3.66, "HSE06, relaxed": 2.84}, {"member": "cell 5, site 78 (In3Mg)", "note": "Its own metals are In4.", "r²SCAN": 0.91, "HSE06": 0.77, "DD-PBE0": 1.41, "HISS": 1.56, "HSE06, relaxed": 0.82}, {"member": "cell 6, site 110 (In3Mg)", "r²SCAN": 2.21, "HSE06": 2.1, "DD-PBE0": 2.75, "HISS": 3.03, "HSE06, relaxed": 2.16}, {"member": "cell 6, site 115 (In3Mg)", "r²SCAN": 3.1, "HSE06": 3.24, "DD-PBE0": 3.89, "HISS": 4.44, "HSE06, relaxed": 3.29}, {"member": "cell 6, site 125 (In4)", "note": "Its own metals are In2Mg2.", "r²SCAN": 1.4, "HSE06": 1.37, "DD-PBE0": 2.02, "HISS": 2.35, "HSE06, relaxed": 1.46}, {"member": "cell 6, site 86 (In3Mg)", "r²SCAN": 3.21, "HSE06": 3.34, "DD-PBE0": 3.99, "HISS": 4.59, "HSE06, relaxed": 3.34}], "agreement": {"margin": 0.05, "all methods": {"on_each_member's_sign": {"agree": 24, "disagree": 0}, "on_each_pair's_order": {"agree": 249, "disagree": 13, "too_close_to_tell": 14}}, "HSE06 against r²SCAN": {"on_each_member's_sign": {"agree": 24, "disagree": 0}, "on_each_pair's_order": {"agree": 259, "disagree": 3, "too_close_to_tell": 14}, "mean_difference": -0.00667, "mean_absolute_difference_as_percent_of_the_mean_size": 4.7, "mean_absolute_difference_in_changes_between_members_as_percent_of_their_mean_size": 17.2}, "DD-PBE0 against r²SCAN": {"on_each_member's_sign": {"agree": 24, "disagree": 0}, "on_each_pair's_order": {"agree": 259, "disagree": 3, "too_close_to_tell": 14}, "mean_difference": 0.645, "mean_absolute_difference_as_percent_of_the_mean_size": 29.8, "mean_absolute_difference_in_changes_between_members_as_percent_of_their_mean_size": 17.4}, "HISS against r²SCAN": {"on_each_member's_sign": {"agree": 24, "disagree": 0}, "on_each_pair's_order": {"agree": 250, "disagree": 13, "too_close_to_tell": 13}, "mean_difference": 0.993, "mean_absolute_difference_as_percent_of_the_mean_size": 45.9, "mean_absolute_difference_in_changes_between_members_as_percent_of_their_mean_size": 35.5}, "HSE06, relaxed against r²SCAN": {"on_each_member's_sign": {"agree": 22, "disagree": 0}, "on_each_pair's_order": {"agree": 217, "disagree": 2, "too_close_to_tell": 12}, "mean_difference": 0.0423, "mean_absolute_difference_as_percent_of_the_mean_size": 4.4, "mean_absolute_difference_in_changes_between_members_as_percent_of_their_mean_size": 15.2}}}, {"quantity": "the formation energy at charge 0, in eV", "methods_and_checks": ["Plane-wave PAW DFT, in periodic amorphous cells of 52 to 72 metal atoms that a learned potential quenched and r²SCAN relaxed. r²SCAN found the structures, and the hybrids are single points there. DD-PBE0 has 1/ε∞ of exact exchange, and HISS is a double range-separated hybrid. \"HSE06, relaxed\" is no single point, but has each structure converged again in HSE06. At each charge DFT relaxed starting structures about the site, and for a full shell that stayed there a learned potential proposed more. The lowest form at the site was taken, which needn't be the lowest in the cell. Where hops were searched, it then settled, step by step, into any lower minimum that it reaches with its electrons kept, either over less than 0.2 eV or, if that minimum is no hop away, by a way no higher than its lowest hop. Values are for the settled form unless they say otherwise. A vacancy lies at that O site of the perfect film which is left over when all O are matched to those by the least movement, so it can move while trapped electrons stay on some of the same metals. An ionised one often settles at another site, and its main level then includes that move. Annealing, which wasn't done, would let an ionised one find lower sites and the glass close up further about it, and so raise its levels. Where no other start held two electrons, some moved metals or an O by 1 to 3 Å to make room for them, and how fast such a form arises is unknown. A formation energy has the Fermi level at the conduction edge, counts O from ½O₂ and H from ½H₂ at rest, and has Kumagai and Oba's correction for a charge's images. A level (q/q′) is the Fermi level at which those charges tie. Levels are counted from the same method's conduction edge in the perfect cell, with its atoms at rest, so a negative one is in the gap and a positive one in the band. A site that has no such form, as one that traps nothing, has no value. A random sample of defects was repeated, across some tens of amorphous oxides of In or Sn with various other cations. From each method's conduction edge, 136 levels lay on average 0.53 eV higher in r²SCAN than in the RPA with G₀W₀'s edge, and 0.38 higher in HSE06 (20 and 14% of G₀W₀'s gap). DD-PBE0's and HISS's differed from the RPA's by 2 and 4% of it (root mean squares), though their gaps are 19 and 23% wider. None of those was a one-electron level, or that of a hydroxyl's own search. Shallow forms may ionise in a larger cell. Nothing that this method gives for defects in this film has been checked against measurements. Against six measured amorphous oxides with Sn or Mg, HSE06's gaps were on average 31% too narrow, and HISS's and DD-PBE0's 12 and 15% off (root mean squares). What follows is of the same method in oxides of In, Ga and Zn alone. We found no measured thermodynamic level or formation energy of this defect in an amorphous film, so those and their trends with composition are unchecked. In crystalline ZnO, each method makes the vacancy deep, with no stable +1 charge, as is observed. Its filled level's depth there was 32% (1.0 eV) less than its absorption peak's energy in HSE06, which misses our bar of 0.8 eV, and 9 to 11% less in DD-PBE0 and HISS. With no bar set, 53 neutral vacancies' filled levels in amorphous InGaZnO₄ were compared with the mean optical depths of states in two sorts of transistor, which were put down to vacancies only by comparison with DFT. On average HSE06's were 17 and 31% too shallow, DD-PBE0's 36 and 13% too deep, and HISS's within 15%. HSE06's gap of amorphous InGaZnO₄ is 21% under measured ones, and DD-PBE0's and HISS's are 8 to 9% over."], "members": [{"member": "cell 1, site 107 (In2Mg2)", "r²SCAN": 3.79, "HSE06": 3.57, "DD-PBE0": 3.59, "HISS": 3.98, "HSE06, relaxed": 3.55}, {"member": "cell 1, site 112 (In3Mg)", "note": "Its trapped form is shallow in r²SCAN.", "r²SCAN": 3.86, "HSE06": 3.62, "DD-PBE0": 3.65, "HISS": 4.12, "HSE06, relaxed": 3.59}, {"member": "cell 1, site 95 (In3Mg)", "r²SCAN": 3.3, "HSE06": 3.0, "DD-PBE0": 3.02, "HISS": 3.38, "HSE06, relaxed": 2.99}, {"member": "cell 2, site 100 (In2)", "note": "Its defect led to a lower form of the cell.", "r²SCAN": 2.38, "HSE06": 2.21, "DD-PBE0": 2.22, "HISS": 2.49, "HSE06, relaxed": 2.25}, {"member": "cell 2, site 110 (In3Mg)", "note": "Its defect led to a lower form of the cell. Its trapped form is shallow in r²SCAN.", "r²SCAN": 3.11, "HSE06": 2.89, "DD-PBE0": 2.93, "HISS": 3.45, "HSE06, relaxed": 2.88}, {"member": "cell 2, site 90 (In4)", "note": "Its trapped form is shallow in r²SCAN.", "r²SCAN": 3.79, "HSE06": 3.44, "DD-PBE0": 3.49, "HISS": 3.89, "HSE06, relaxed": 3.38}, {"member": "cell 3, site 125 (In3Mg)", "note": "Its trapped form is shallow in r²SCAN.", "r²SCAN": 3.57, "HSE06": 3.4, "DD-PBE0": 3.45, "HISS": 4.04, "HSE06, relaxed": 3.31}, {"member": "cell 3, site 134 (In3Mg)", "note": "Its trapped form is shallow in r²SCAN.", "r²SCAN": 3.67, "HSE06": 3.37, "DD-PBE0": 3.41, "HISS": 3.85, "HSE06, relaxed": 3.34}, {"member": "cell 3, site 144 (In2Mg)", "note": "Its trapped form is shallow in r²SCAN.", "r²SCAN": 3.29, "HSE06": 3.0, "DD-PBE0": 3.03, "HISS": 3.46, "HSE06, relaxed": 3.04}, {"member": "cell 3, site 91 (In4)", "note": "Its trapped form is shallow in r²SCAN.", "r²SCAN": 2.95, "HSE06": 2.81, "DD-PBE0": 2.86, "HISS": 3.44, "HSE06, relaxed": 2.78}, {"member": "cell 4, site 100 (In3)", "note": "Its trapped form is shallow in r²SCAN.", "r²SCAN": 3.38, "HSE06": 3.15, "DD-PBE0": 3.19, "HISS": 3.68, "HSE06, relaxed": 3.14}, {"member": "cell 4, site 64 (In4)", "r²SCAN": 3.43, "HSE06": 3.14, "DD-PBE0": 3.16, "HISS": 3.51, "HSE06, relaxed": 3.15}, {"member": "cell 4, site 82 (In3Mg)", "note": "Its trapped form is shallow in r²SCAN.", "r²SCAN": 4.15, "HSE06": 3.96, "DD-PBE0": 4.02, "HISS": 4.55, "HSE06, relaxed": 3.94}, {"member": "cell 5, site 129 (In4)", "note": "Its defect led to a lower form of the cell.", "r²SCAN": 3.43, "HSE06": 3.17, "DD-PBE0": 3.2, "HISS": 3.68, "HSE06, relaxed": 3.18}, {"member": "cell 5, site 135 (In3Mg)", "r²SCAN": 3.47, "HSE06": 3.19, "DD-PBE0": 3.21, "HISS": 3.63, "HSE06, relaxed": 3.19}, {"member": "cell 5, site 67 (In3Mg)", "note": "Its trapped form is shallow in r²SCAN.", "r²SCAN": 4.15, "HSE06": 3.9, "DD-PBE0": 3.94, "HISS": 4.39, "HSE06, relaxed": 3.89}, {"member": "cell 5, site 78 (In3Mg)", "r²SCAN": 3.68, "HSE06": 3.49, "DD-PBE0": 3.52, "HISS": 4.05, "HSE06, relaxed": 3.49}, {"member": "cell 6, site 115 (In3Mg)", "r²SCAN": 3.5, "HSE06": 3.37, "DD-PBE0": 3.4, "HISS": 4.0, "HSE06, relaxed": 3.37}, {"member": "cell 6, site 125 (In4)", "note": "Its trapped form is shallow in r²SCAN.", "r²SCAN": 3.93, "HSE06": 3.63, "DD-PBE0": 3.67, "HISS": 4.12, "HSE06, relaxed": 3.61}, {"member": "cell 6, site 86 (In3Mg)", "r²SCAN": 3.8, "HSE06": 3.56, "DD-PBE0": 3.59, "HISS": 4.09, "HSE06, relaxed": 3.55}], "agreement": {"margin": 0.05, "all methods": {"on_each_member's_sign": {"agree": 20, "disagree": 0}, "on_each_pair's_order": {"agree": 153, "disagree": 10, "too_close_to_tell": 27}}, "HSE06 against r²SCAN": {"on_each_member's_sign": {"agree": 20, "disagree": 0}, "on_each_pair's_order": {"agree": 170, "disagree": 0, "too_close_to_tell": 20}, "mean_difference": -0.238, "mean_absolute_difference_as_percent_of_the_mean_size": 6.7, "mean_absolute_difference_in_changes_between_members_as_percent_of_their_mean_size": 15.1}, "DD-PBE0 against r²SCAN": {"on_each_member's_sign": {"agree": 20, "disagree": 0}, "on_each_pair's_order": {"agree": 171, "disagree": 0, "too_close_to_tell": 19}, "mean_difference": -0.204, "mean_absolute_difference_as_percent_of_the_mean_size": 5.8, "mean_absolute_difference_in_changes_between_members_as_percent_of_their_mean_size": 15.8}, "HISS against r²SCAN": {"on_each_member's_sign": {"agree": 20, "disagree": 0}, "on_each_pair's_order": {"agree": 154, "disagree": 9, "too_close_to_tell": 27}, "mean_difference": 0.258, "mean_absolute_difference_as_percent_of_the_mean_size": 7.3, "mean_absolute_difference_in_changes_between_members_as_percent_of_their_mean_size": 34.0}, "HSE06, relaxed against r²SCAN": {"on_each_member's_sign": {"agree": 20, "disagree": 0}, "on_each_pair's_order": {"agree": 168, "disagree": 2, "too_close_to_tell": 20}, "mean_difference": -0.251, "mean_absolute_difference_as_percent_of_the_mean_size": 7.1, "mean_absolute_difference_in_changes_between_members_as_percent_of_their_mean_size": 16.1}}}, {"quantity": "the barrier of the lowest hop found at charge +2 (the vacancy moves), in eV"}, {"quantity": "the barrier of the lowest hop found at charge 0 (the vacancy moves), in eV"}]}